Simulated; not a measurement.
{"material": "amorphous Y₆₀Sr₄₀ oxynitride with 8% N", "family": "amorphous high-κ oxides", "design": {"base": "Y", "second": "Sr", "second_percent": 40, "third": null, "third_percent": 0, "fourth": null, "fourth_percent": 0, "nitrogen": 8}, "nominal_atomic_percent": {"N": 4.44, "O": 51.11, "Sr": 17.78, "Y": 26.67}, "method": "One cell of this glass, which learned potentials quenched from the melt and DFT then relaxed. One cell's values scatter about the glass's. Springs kept the hot anions from pairing. So fast a quench leaves more disorder than a real glass has, and the composition may really crystallise or unmix. VASP then calculated the cells in r²SCAN+rVV10 at one k-point, without spin. A cell counts as relaxed if no force is over 0.15 eV/Å. A learned potential proposes how the ions follow a strain or a field, and directions in which it slides are pinned. That can leave one cell's modulus a fifth too high. The moduli are Voigt's averages, an upper bound. Neighbours are counted within 1.32 times the cation's usual distance to its three nearest anions, and their means are over the cations. The mean bond length averages each kind of bond's median. The formation energy is from the elements' crystals and molecules, whose runs had their own cutoff and k-meshes, with no correction. The electrons' responses are plain r²SCAN's. The spectrum is of independent electrons on a finer mesh, with the empty bands raised by HSE06's shift. Tauc's line is fitted where α is 30,000 to 200,000 per cm, and no gap is given where it ends well below the cells' lowest transitions. The index is at 633 nm, from ε∞ in a finite field, with that spectrum's dispersion.", "check_against_measurements": {"summary": "Against measurements on dense films and bulk glasses of oxides and oxynitrides, this method's mean error, and its root-mean-square error in a change, were: density 1% low and 5% (45 cases); Young's modulus 18% low and 21% (29 cases); index 1% high and 3% (34 cases); dielectric constant κ 3% low and 37% (76 cases); Tauc gap 13% low and 23% (31 cases, and 1 with no value). Over amorphous materials of all sorts, they were 1% high and 2% for 50 bond lengths, and 1% high and 13% for 53 coordination numbers. No formation energy or thermal conductivity was compared.", "properties": {"density": {"bar": "met", "least_change_taken_as_resolved": "12%"}, "Young's modulus": {"bar": "missed, with an error in a change of 21% (23% among films), against a bar of 11% and 64% for predicting no change", "least_change_taken_as_resolved": "26%"}, "refractive index": {"bar": "missed, with an error in a change of 4.1% among films, against a bar of 3.5% and 19% for predicting no change", "least_change_taken_as_resolved": "7%"}, "dielectric constant κ": {"bar": "missed, with an error in a change of 37% (45% among films), against a bar of 15% and 90% for predicting no change", "least_change_taken_as_resolved": "57%"}, "Tauc gap": {"bar": "missed, with an error in a change of 23%, against a bar of 9% and 39% for predicting no change", "least_change_taken_as_resolved": "26%"}, "mean bond length": {"bar": "missed, with an error in a change of 2.7% among films, against a bar of 2% and 22% for predicting no change", "least_change_taken_as_resolved": "4%"}, "mean coordination number": {"bar": "missed, with an error in a change of 13% (15% among films), against a bar of 10% and 69% for predicting no change", "least_change_taken_as_resolved": "17%"}}}, "atoms_in_the_cell": {"N": 5, "O": 51, "Sr": 18, "Y": 27}, "density_g_per_cm3": 4.843, "youngs_modulus_gpa": 84.792, "mean_coordination": 5.644, "mean_bond_length_angstrom": 2.386, "formation_energy_ev_per_atom": -3.251, "static_dielectric_constant": 16.582, "refractive_index": 2.023, "tauc_gap_ev": 3.231, "bulk_modulus_gpa": 78.386, "shear_modulus_gpa": 32.125, "electronic_dielectric_constant": 3.891, "hse06_gap_between_levels_at_gamma_ev": 2.143, "failures": [], "structure_from_the_learned_potential": {"cubic_cell_side_angstrom": 11.875, "positions_angstrom": {"N": [[0.102, 8.368, 7.057], [4.233, 2.682, 5.403], [1.665, 2.332, 8.163], [4.464, 0.424, 8.141], [9.555, 6.053, 4.896]], "O": [[2.885, 1.536, 11.309], [2.17, 10.298, 0.325], [11.31, 4.935, 1.903], [9.127, 9.784, 6.14], [2.116, 10.442, 3.458], [11.583, 11.097, 5.139], [8.614, 2.411, 7.734], [5.242, 10.674, 2.181], [8.82, 8.737, 11.806], [0.032, 3.997, 6.108], [8.845, 8.401, 3.017], [0.145, 3.7, 11.212], [3.039, 8.661, 9.508], [5.884, 5.007, 0.491], [4.622, 10.973, 5.039], [9.031, 2.742, 10.659], [7.012, 0.63, 6.154], [5.892, 2.379, 10.3], [6.411, 5.397, 7.476], [1.905, 11.141, 7.008], [8.235, 0.047, 9.936], [11.428, 0.475, 10.941], [3.174, 4.557, 1.392], [8.577, 11.81, 0.945], [8.402, 2.702, 1.291], [11.233, 10.657, 2.148], [10.47, 1.652, 4.68], [5.279, 2.317, 1.878], [11.192, 9.619, 10.134], [2.299, 4.805, 4.358], [2.485, 5.499, 7.623], [9.243, 7.987, 8.788], [3.03, 7.856, 1.934], [6.492, 10.163, 7.941], [5.543, 8.107, 4.748], [1.617, 1.608, 5.057], [8.428, 5.555, 1.835], [0.539, 6.361, 9.887], [9.088, 5.698, 10.907], [5.979, 7.571, 10.506], [11.863, 8.212, 3.809], [2.053, 1.814, 2.303], [7.758, 2.647, 4.026], [11.246, 1.741, 1.952], [3.327, 4.261, 10.139], [10.528, 0.046, 7.687], [8.44, 11.366, 3.877], [5.402, 5.06, 3.577], [6.04, 7.728, 1.642], [2.895, 8.185, 6.276], [11.574, 7.674, 0.813]], "Sr": [[6.434, 3.264, 6.059], [8.325, 7.068, 6.858], [6.102, 0.718, 3.78], [7.726, 4.161, 9.313], [6.808, 10.018, 5.621], [4.124, 8.84, 11.717], [0.122, 6.375, 5.519], [3.507, 0.173, 1.332], [9.617, 3.705, 5.756], [7.278, 6.816, 3.757], [4.144, 6.253, 5.593], [7.547, 9.31, 9.814], [4.134, 9.828, 7.682], [7.46, 9.83, 1.803], [0.215, 3.46, 3.596], [1.443, 10.811, 9.996], [1.21, 5.753, 0.514], [4.687, 6.074, 9.148]], "Y": [[10.295, 10.657, 0.109], [9.169, 0.34, 5.897], [4.498, 6.199, 1.961], [10.477, 9.605, 7.919], [1.667, 7.488, 8.291], [10.149, 9.683, 4.118], [10.263, 6.704, 2.7], [1.062, 9.079, 1.893], [0.624, 0.331, 3.412], [3.578, 0.665, 6.096], [0.783, 1.873, 0.267], [9.955, 1.303, 9.37], [3.608, 1.985, 9.312], [7.388, 6.754, 0.16], [1.263, 4.287, 9.345], [1.299, 9.535, 5.569], [10.529, 7.499, 10.624], [0.465, 0.896, 6.732], [3.54, 3.269, 3.349], [6.622, 0.437, 8.267], [9.279, 1.261, 2.717], [4.434, 3.416, 0.029], [6.978, 3.877, 2.383], [4.179, 9.414, 3.554], [2.177, 3.653, 6.292], [9.883, 4.124, 0.374], [7.554, 1.448, 11.577]]}}, "structure_relaxed_by_dft": {"cubic_cell_side_angstrom": 11.859, "positions_angstrom": {"N": [[0.098, 8.348, 7.037], [4.227, 2.695, 5.416], [1.689, 2.325, 8.158], [4.481, 0.408, 8.152], [9.558, 6.043, 4.887]], "O": [[2.909, 1.551, 11.304], [2.145, 10.307, 0.326], [11.301, 4.942, 1.899], [9.108, 9.754, 6.128], [2.102, 10.442, 3.457], [11.557, 11.089, 5.152], [8.6, 2.379, 7.718], [5.23, 10.645, 2.148], [8.804, 8.714, 11.787], [0.027, 3.972, 6.106], [8.827, 8.394, 3.022], [0.145, 3.691, 11.193], [3.044, 8.64, 9.502], [5.869, 5.011, 0.52], [4.61, 10.972, 5.017], [9.018, 2.727, 10.645], [7.003, 0.613, 6.116], [5.884, 2.425, 10.298], [6.4, 5.406, 7.454], [1.909, 11.125, 7.013], [8.195, 0.032, 9.914], [11.406, 0.46, 10.922], [3.16, 4.574, 1.409], [8.569, 11.787, 0.925], [8.365, 2.693, 1.281], [11.202, 10.661, 2.161], [10.477, 1.641, 4.642], [5.244, 2.318, 1.898], [11.172, 9.596, 10.105], [2.289, 4.817, 4.365], [2.474, 5.488, 7.615], [9.229, 7.971, 8.779], [3.027, 7.871, 1.938], [6.495, 10.108, 7.897], [5.519, 8.089, 4.714], [1.617, 1.604, 5.064], [8.415, 5.543, 1.843], [0.538, 6.355, 9.871], [9.081, 5.679, 10.901], [5.965, 7.565, 10.507], [0.002, 8.202, 3.794], [2.034, 1.821, 2.308], [7.744, 2.627, 4.008], [11.214, 1.792, 1.912], [3.314, 4.277, 10.141], [10.508, 0.038, 7.677], [8.432, 11.342, 3.859], [5.391, 5.044, 3.583], [6.042, 7.717, 1.65], [2.898, 8.171, 6.262], [11.544, 7.689, 0.812]], "Sr": [[6.446, 3.25, 6.045], [8.322, 7.09, 6.836], [6.103, 0.706, 3.757], [7.711, 4.153, 9.303], [6.796, 9.997, 5.583], [4.126, 8.852, 11.719], [0.144, 6.357, 5.503], [3.493, 0.187, 1.347], [9.608, 3.694, 5.743], [7.281, 6.796, 3.764], [4.151, 6.224, 5.6], [7.535, 9.284, 9.799], [4.13, 9.805, 7.669], [7.461, 9.808, 1.796], [0.218, 3.468, 3.582], [1.436, 10.789, 9.963], [1.201, 5.751, 0.508], [4.668, 6.088, 9.137]], "Y": [[10.287, 10.613, 0.108], [9.172, 0.336, 5.869], [4.494, 6.206, 1.977], [10.46, 9.585, 7.905], [1.661, 7.479, 8.278], [10.144, 9.661, 4.121], [10.255, 6.705, 2.692], [1.059, 9.079, 1.898], [0.606, 0.347, 3.427], [3.576, 0.668, 6.111], [0.786, 1.861, 0.254], [9.929, 1.277, 9.368], [3.636, 1.998, 9.306], [7.381, 6.738, 0.17], [1.258, 4.278, 9.329], [1.3, 9.526, 5.571], [10.513, 7.478, 10.597], [0.466, 0.904, 6.743], [3.539, 3.281, 3.352], [6.637, 0.405, 8.225], [9.27, 1.25, 2.686], [4.412, 3.422, 0.043], [6.958, 3.872, 2.378], [4.157, 9.398, 3.545], [2.181, 3.635, 6.285], [9.875, 4.098, 0.384], [7.525, 1.444, 11.55]]}}, "run_times": ["melt and quench on the learned potential PET-MAD-S 1.6 (with VASP's single points, to correct its pressure), 6 runs (97 to 101 atoms): 6,452 to 10,009 s each on 4 vCPUs (AMD EPYC).", "r²SCAN+rVV10 relaxation in VASP, 6 runs (97 to 101 atoms): 410 to 2,840 s each on 16 vCPUs (AMD EPYC).", "r²SCAN response to a field in VASP, 4 runs (97 to 101 atoms): 2,995 to 5,240 s each on 16 vCPUs (AMD EPYC).", "r²SCAN+rVV10 force constants in VASP, 4 runs (97 to 101 atoms): 699 to 1,219 s each on 16 vCPUs (AMD EPYC, Intel Xeon).", "r²SCAN+rVV10 elastic constants in VASP, 6 runs (97 to 101 atoms): 1,110 to 1,908 s each on 16 vCPUs (AMD EPYC).", "HSE06 levels in VASP, 4 runs (97 to 101 atoms): 392 to 813 s each on 16 vCPUs (AMD EPYC, Intel Xeon).", "r²SCAN optical spectrum in VASP, 4 runs (97 to 101 atoms): 1,284 to 1,850 s each on 16 vCPUs (AMD EPYC)."]}